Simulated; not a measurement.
{"formula": "YCu2Al", "space_group": "R-3m", "property": "Bader charges", "method": {"name": "r²SCAN, with Bader's analysis of the density", "program": "our DFT code", "known_error": "In our tests on over 100 crystals, our DFT code's and VASP's mean charges of an element differed by 0.01 e in the median, and by about 0.3 e at most, in perchlorates, where our DFT code's match a calculation with all the electrons."}, "notes": ["A Bader charge is not an oxidation state: in a salt it's usually smaller, and in an alloy it also counts how the atoms share the space.", "Our own script averages the atoms' charges, and gives any maximum of the density on a bond between two like atoms of a non-metal or metalloid to those atoms.", "Electrons between the atoms, as in an electride, count as an atom's unless the density has a maximum there."], "structure": {"cell": {"a": 4.264, "c": 13.31}, "sites": [["Y", "3a", 0, 0, 0], ["Cu", "6c", 0, 0, 0.2081], ["Al", "3b", 0, 0, 0.5]], "relaxed_in": "r²SCAN", "starting_structure": "a calculated one from the Alexandria database"}, "values": {"mean_charges_e": {"Y": 1.65, "Cu": -1.34, "Al": 1.04}, "mean_basin_volumes_Å3": {"Y": 15.8, "Cu": 20.8, "Al": 12.5}}, "ground_state": {"method": "r²SCAN", "program": "our DFT code", "energy_above_hull_meV_per_atom": 34, "magnetic_order": "none"}, "notes_on_the_results": {"notes": ["The remaining notes are on the crystal's structure and ground state.", "Another structure of this formula, one from Alexandria in space group P6_3/mmc, lies 17 meV per atom below the crystal."]}, "run_times": {"this_property": ["Our DFT code, r²SCAN single point with Bader charges (4 atoms, 3,125 k-points): 29 s on 4 vCPUs (Intel Xeon)."]}}